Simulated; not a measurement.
{"formula": "Sr3NiPtO6", "space_group": "R-3c", "property": "phonon spectrum", "method": {"name": "harmonic phonons by finite displacements in r²SCAN+U", "program": "The DFT code for the forces and phonopy 4.13 for the interpolation, with our own scripts for the force constants and sums", "known_error": "In our tests of r²SCAN on magnetic insulators, mostly with a U, the highest optical frequency at Γ, without any longitudinal shift, was typically 1% from the measured one and at worst 35% (17 crystals), and the entropy, which lacks the spins' part, up to 22% too low (4)."}, "notes": ["The force constants are from frozen waves at 4 distinct wavevectors, on a superlattice that is at least 13 Å across.", "The LO–TO splitting is from Born charges and ε∞ found by perturbation theory with PBEsol+U, on the crystal as relaxed in PBEsol+U, with a U of 6.2 eV on Ni, so the longitudinal modes and the highest frequency are less sure than the rest.", "The sums over the modes are given whether or not the crystal survives to each temperature, and leave out anharmonicity, thermal expansion and the spins' part.", "An instability between the calculated wavevectors could be missed, as could a weak one to a uniform strain.", "The Debye temperature is that of a Debye spectrum with the same mean frequency, and can lie far from the usual one, which rests on the sound waves.", "The dispersion's lines are in the reciprocal axes of the conventional cell, and run from Γ up to the wave that doubles the primitive cell. A point with * is interpolated, which is least sure for the lowest branches, and can make a real mode imaginary. At ζ = 0 the longitudinal modes have their shift for that direction.", "Wavevectors q are in the reciprocal axes of the conventional cell.", "The values leave out spin–orbit coupling.", "The remaining notes are on the crystal's structure and ground state.", "In our tests on oxides of divalent Mn or Ni, the gap in r²SCAN with a U was mostly too narrow, by up to 1.8 eV.", "With spin–orbit coupling a gap in r²SCAN+U is usually too narrow, so it needn't be nearer the real one than the gap without.", "r²SCAN+U can choose the wrong magnetic order, or give one to a crystal that really has none."], "caution": "The crystal's structure or ground state is in some doubt; see the notes after the results.", "structure": {"cell": {"a": 9.589, "c": 11.201}, "sites": [["Sr", "18e", 0.3649, 0, 0.25], ["Ni", "6a", 0, 0, 0.25], ["Pt", "6b", 0, 0, 0], ["O", "36f", 0.0257, 0.1744, 0.3852]], "relaxed_in": "r²SCAN+U (U = 2.4 eV on Ni)", "starting_structure": "a calculated one from the Materials Project"}, "values": {"has_imaginary_modes": false, "highest_frequency_cm-1": 640, "optical_frequencies_at_gamma_cm-1": [113, 113, 114, 114, 118, 118, 119, 128, 128, 130, 130, 133, 142, 142, 155, 166, 166, 167, 167, 169, 187, 187, 187, 187, 191, 204, 204, 215, 219, 222, 222, 229, 244, 286, 295, 298, 298, 315, 315, 320, 340, 340, 358, 366, 366, 375, 375, 390, 390, 419, 463, 535, 535, 535, 569, 570, 570, 606, 606, 621, 621, 627, 636], "frequencies_at_zone_boundary_cm-1": {"q = (1/2, 0, 1/2)": [68, 68, 81, 81, 110, 110, 118, 118, 124, 124, 128, 128, 134, 134, 139, 139, 143, 143, 150, 150, 168, 168, 178, 178, 185, 185, 190, 190, 205, 205, 213, 213, 228, 228, 242, 242, 298, 298, 311, 311, 313, 313, 338, 338, 352, 352, 359, 359, 387, 387, 392, 392, 442, 442, 550, 550, 553, 553, 590, 590, 614, 614, 628, 628, 633, 633], "q = (0, 1/2, 1)": [75, 84, 86, 95, 97, 107, 111, 114, 116, 119, 127, 130, 130, 139, 147, 150, 152, 154, 157, 160, 166, 166, 170, 173, 173, 178, 183, 193, 198, 201, 212, 222, 226, 228, 232, 247, 272, 294, 308, 311, 315, 325, 328, 341, 356, 359, 371, 372, 384, 385, 388, 395, 425, 446, 539, 544, 563, 580, 594, 599, 612, 619, 621, 626, 626, 640], "q = (0, 0, 3/2)": [104, 104, 104, 104, 107, 107, 119, 119, 119, 119, 124, 124, 127, 127, 127, 127, 161, 161, 161, 161, 161, 161, 172, 172, 172, 172, 191, 191, 200, 200, 200, 200, 213, 213, 237, 237, 308, 308, 308, 308, 314, 314, 344, 344, 350, 350, 350, 350, 389, 389, 389, 389, 438, 438, 577, 577, 577, 577, 587, 587, 615, 615, 615, 615, 634, 634]}, "dispersion_cm-1": {"(ζ, 0, 0)": {"ζ = 0": [0, 0, 0, 113, 113, 114, 114, 118, 118, 119, 128, 128, 130, 130, 133, 142, 149, 155, 166, 166, 167, 169, 176, 187, 187, 187, 191, 204, 204, 215, 219, 220, 222, 222, 229, 244, 286, 295, 298, 303, 315, 320, 339, 340, 340, 358, 366, 366, 375, 377, 390, 409, 419, 463, 535, 535, 539, 569, 570, 606, 606, 621, 621, 627, 635, 636], "ζ = 3/4*": [73, 83, 85, 89, 99, 107, 114, 115, 120, 122, 123, 131, 132, 144, 145, 147, 150, 153, 156, 163, 166, 167, 168, 171, 179, 180, 184, 187, 192, 207, 218, 219, 223, 227, 227, 240, 277, 292, 306, 316, 318, 327, 334, 341, 352, 360, 369, 371, 376, 385, 392, 396, 423, 447, 547, 547, 559, 583, 594, 598, 609, 611, 622, 627, 630, 638], "ζ = 3/2": [75, 84, 86, 95, 97, 107, 111, 114, 116, 119, 127, 130, 130, 139, 147, 150, 152, 154, 157, 160, 166, 166, 170, 173, 173, 178, 183, 193, 198, 201, 212, 222, 226, 228, 232, 247, 272, 294, 308, 311, 315, 325, 328, 341, 356, 359, 371, 372, 384, 385, 388, 395, 425, 446, 539, 544, 563, 580, 594, 599, 612, 619, 621, 626, 626, 640]}, "(ζ, ζ, 0)": {"ζ = 0": [0, 0, 0, 113, 113, 114, 114, 118, 118, 119, 128, 128, 130, 130, 133, 142, 149, 155, 166, 166, 167, 169, 176, 187, 187, 187, 191, 204, 204, 215, 219, 220, 222, 222, 229, 244, 286, 295, 298, 303, 315, 320, 339, 340, 340, 358, 366, 366, 375, 377, 390, 409, 419, 463, 535, 535, 539, 569, 570, 606, 606, 621, 621, 627, 635, 636], "ζ = 1/3*": [58, 70, 91, 100, 103, 111, 111, 115, 115, 123, 124, 131, 133, 136, 138, 142, 146, 153, 163, 163, 165, 169, 170, 173, 179, 180, 184, 197, 199, 210, 213, 220, 226, 229, 231, 237, 277, 302, 302, 314, 314, 319, 334, 344, 351, 352, 368, 374, 377, 388, 389, 397, 424, 452, 541, 543, 556, 573, 591, 598, 607, 619, 621, 627, 631, 640], "ζ = 1/2": [75, 84, 86, 95, 97, 107, 111, 114, 116, 119, 127, 130, 130, 139, 147, 150, 152, 154, 157, 160, 166, 166, 170, 173, 173, 178, 183, 193, 198, 201, 212, 222, 226, 228, 232, 247, 272, 294, 308, 311, 315, 325, 328, 341, 356, 359, 371, 372, 384, 385, 388, 395, 425, 446, 539, 544, 563, 580, 594, 599, 612, 619, 621, 626, 626, 640]}, "(0, 0, ζ)": {"ζ = 0": [0, 0, 0, 113, 113, 114, 118, 118, 119, 121, 128, 128, 130, 130, 133, 142, 142, 155, 166, 166, 167, 167, 169, 187, 187, 187, 187, 191, 204, 204, 215, 222, 222, 229, 244, 279, 286, 295, 298, 298, 315, 315, 320, 340, 340, 366, 366, 375, 375, 385, 390, 390, 419, 463, 535, 535, 569, 570, 570, 606, 606, 618, 621, 621, 627, 636], "ζ = 3/4*": [60, 60, 95, 96, 96, 105, 108, 108, 124, 124, 125, 130, 137, 137, 147, 147, 148, 151, 161, 161, 163, 166, 166, 174, 174, 182, 182, 193, 193, 206, 212, 228, 230, 237, 237, 242, 284, 284, 299, 314, 314, 322, 351, 351, 353, 358, 369, 369, 374, 374, 396, 396, 434, 441, 546, 546, 559, 574, 574, 610, 610, 616, 623, 623, 629, 635], "ζ = 3/2": [104, 104, 104, 104, 107, 107, 119, 119, 119, 119, 124, 124, 127, 127, 127, 127, 161, 161, 161, 161, 161, 161, 172, 172, 172, 172, 191, 191, 200, 200, 200, 200, 213, 213, 237, 237, 308, 308, 308, 308, 314, 314, 344, 344, 350, 350, 350, 350, 389, 389, 389, 389, 438, 438, 577, 577, 577, 577, 587, 587, 615, 615, 615, 615, 634, 634]}}, "density_of_states": {"bin_width_cm-1": 40, "percent_of_modes": [0, 2, 11, 16, 14, 10, 1, 7, 8, 9, 2, 2, 0, 4, 5, 10]}, "mean_frequency_cm-1": 290, "mean_frequency_by_element_cm-1": {"Sr": 148, "Ni": 165, "Pt": 202, "O": 396}, "debye_temperature_of_the_mean_frequency_K": 556, "widest_gap_cm-1": 72, "branch_groups": [{"branches": 52, "range_cm-1": [0, 409], "kinetic_energy_percent": {"O": 44, "Sr": 34, "Ni": 12, "Pt": 10}}, {"branches": 2, "range_cm-1": [419, 463], "kinetic_energy_percent": {"O": 97}}, {"branches": 12, "range_cm-1": [535, 640], "kinetic_energy_percent": {"O": 94}}], "zero_point_energy_meV_per_atom": 53.9, "vibrational_free_energy_meV_per_atom": {"50 K": 54, "100 K": 52, "200 K": 40, "298 K": 20, "600 K": -81, "1000 K": -271}, "vibrational_entropy_J_per_K_mol_atoms": {"50 K": 1.5, "100 K": 6.3, "200 K": 16.0, "298 K": 23.6, "600 K": 39.3, "1000 K": 51.6}, "isochoric_heat_capacity_J_per_K_mol_atoms": {"50 K": 3.9, "100 K": 10.3, "200 K": 17.4, "298 K": 20.7, "600 K": 23.7, "1000 K": 24.5}, "isochoric_specific_heat_at_298_K_J_per_g_K": 0.371, "mean_on_site_force_constant_N_per_m": {"Sr": 125, "Ni": 106, "Pt": 721, "O": 171}, "rms_displacement_along_one_axis_at_298_K_Å": {"Sr": 0.075, "Ni": 0.083, "Pt": 0.054, "O": 0.084}, "rms_displacement_along_one_axis_at_0_K_Å": {"Sr": 0.038, "Ni": 0.044, "Pt": 0.025, "O": 0.057}, "rms_displacement_by_axis_at_298_K_Å": {"Sr": {"c": 0.078, "perpendicular to c": 0.074}, "Ni": {"c": 0.072, "perpendicular to c": 0.088}, "Pt": {"c": 0.052, "perpendicular to c": 0.055}, "O": {"c": 0.085, "perpendicular to c": 0.084}}}, "ground_state": {"method": "r²SCAN+U", "program": "dft", "energy_above_hull_meV_per_atom": 0, "magnetic_order": "ferromagnetic", "kind_of_order_is_decided_in_this_method": false}, "notes_on_the_results": {"notes": ["The optical frequencies at Γ are without the shift of the longitudinal modes, which takes none above the highest.", "The zone's boundary is listed only where a wave doubles the cell. The softest mode there has 46% of its kinetic energy on Sr, 27% on Pt, 15% on O and 12% on Ni, and moves the atoms mostly perpendicular to c.", "The forces are those of its calculated ferromagnetic order at 0 K.", "The remaining notes are on the crystal's structure and ground state.", "The magnetic order is undecided, since the lowest states are too close to rank with confidence.", "The gap depends on the order: in r²SCAN+U and on the same k-points, another state, with opposed spins and no net moment, has a gap that is 0.13 eV wider."]}, "run_times": {"this_property": ["r²SCAN+U single point (22 atoms, 4×4×4 k-mesh, spin-polarised): 32 s on 4 vCPUs (AMD EPYC).", "r²SCAN+U single point, 56 runs (spin-polarised): from 33 s (22 atoms, 4×4×4 k-mesh) to 3.8 min (44 atoms, 32 k-points) on 16 vCPUs, summing to 71 min.", "PBEsol+U single point, 9 runs (22 atoms, spin-polarised): from 8 s (3×3×3 k-mesh, light settings) to 36 s (32 k-points) on 4 vCPUs (AMD EPYC), summing to 3.1 min.", "PBEsol+U search for the lowest filling of the orbitals, 2 runs (22 atoms, 3×3×3 k-mesh, spin-polarised, light settings): 11 s to 2.2 min each on 4 vCPUs (AMD EPYC).", "PBEsol+U relaxation (22 atoms, 32 k-points, spin-polarised, 6 steps): 28 s on 4 vCPUs (AMD EPYC).", "PBEsol+U single point with band energies, 3 runs (22 atoms, 128 k-points, spin-polarised): from 13 s (bands at 32 k-points) to 15 s (bands at 43 k-points) on 16 vCPUs (AMD EPYC), summing to 42 s.", "PBEsol+U DFPT permittivity and Born charges with their ground state (22 atoms, 54 k-points, further k-points of its own for the field's response, spin-polarised): 1.9 min on 16 vCPUs (AMD EPYC).", "phonopy, phonon spectrum and thermal properties from given force constants (22 atoms): 4 s on 4 vCPUs (AMD EPYC).", "phonopy, phonon density of states from given force constants (22 atoms): 2 s on 4 vCPUs (AMD EPYC).", "phonopy, phonon dispersion from given force constants (22 atoms): 2 s on 4 vCPUs (AMD EPYC).", "Together these used 20 vCPU-hours."]}}